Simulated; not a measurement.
{"formula": "MnFeIrGe", "space_group": "Pmn2_1", "property": "a calculation that gave no result", "of": {"calculation": "magnetocrystalline anisotropy", "settings": {"functional": "r2SCAN", "self-consistent": false}}, "method": {"name": "magnetocrystalline anisotropy, for the crystal as relaxed in r²SCAN", "program": "dft"}, "notes": ["The remaining notes are on the crystal's structure and ground state.", "r²SCAN puts the magnetic metals Cr, Fe and Co too low in energy beside many of their compounds, so one that has been made can seem unstable, most of all where that element is among its competing phases.", "r²SCAN can give a metal moments that are too large, or that the real one lacks, and can choose the wrong order."], "structure": {"cell": {"a": 4.093, "b": 4.14, "c": 6.26}, "sites": [["Mn", "2a", 0, 0.2349, 0], ["Fe", "2a", 0, 0.7364, 0.2471], ["Ir", "2a", 0, 0.7392, 0.7504], ["Ge", "2a", 0, 0.2498, 0.5005]], "relaxed_in": "r²SCAN", "starting_structure": "a calculated one from the Open Quantum Materials Database"}, "ground_state": {"method": "r²SCAN", "program": "dft", "energy_above_hull_meV_per_atom": 128, "magnetic_order": "antiferromagnetic"}, "notes_on_the_results": {"notes": ["The anisotropy is not settled, since the spins' response to spin–orbit coupling comes out unstable. An unstable response may be the method's fault, or the calculated collinear order may be no minimum.", "The remaining notes are on the crystal's structure and ground state.", "The crystal's relaxation began in space group F-43m with 4 atoms in the primitive cell, and didn't keep that symmetry."]}, "run_times": {"this_calculation": ["r²SCAN single point with force-theorem magnetic anisotropy, stopped by an error, 3 runs (16 atoms, 250 k-points, spin-polarised): 85 s to 3.1 min each on 16 vCPUs (AMD EPYC), summing to 7.1 min."]}}